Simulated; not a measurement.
{"material": "amorphous SiO₂/largely crystalline HfO₂ with an oxide layer of 75% Sc and 25% Ag", "family": "dipole layers between amorphous silica and largely crystalline hafnia", "design": {"dopant": "Sc", "codopant": "Ag", "share": 25}, "added_cations_1e14_per_cm2": {"Ag": 1.81, "Sc": 5.44}, "method": "Learned potentials made this structure. NEP89 quenched the two films, and PET-MAD relaxed them, and then, with every mass set to 25 u, melted the middle of the stack at 5000 K, held it at 3200 K for 4.5 ps, cooled it to 1400 K in 9 ps and then to 100 K, and relaxed it. r²SCAN at 500 eV (PAW, Γ point, dipole correction) then relaxed it for up to 12 steps, towards 0.12 eV/Å. Atoms tagged 0 stayed where the potentials put them, and those tagged 2 moved as one body. The undoped stacks' and crystalline oxides' values were calculated beforehand in the DFT code, with the same PAW files. A threshold shift is the vacuum step of a blank, which is the same stack with a layer of HfO₂, less this stack's.", "check_against_measurements": "This method missed its check: for six elements, differences between mean shifts were 0.32 V off, where 0.25 was allowed and predicting no change gives 0.44. That supports a large change's direction, and not its size. The other quantities are unchecked. No measured shift was compared for Ag. Measured with Sc alone, in other stacks: −0.05 V for a whole film of its oxide, with fixed charge taken out (Adachi et al., ECS Transactions 11(4), 157, 2007).", "limits": "There is no silicon channel, gate metal or fixed charge, and the layer was put at the interface by hand. The potentials have no explicit long-range electrostatics. PET-MAD's energies favour large dipoles more than r²SCAN's do, so it probably exaggerates differences between layers. The slab's free faces can set its gap. The melt's height is fixed by an assumed volume for each oxide, which the added thickness mostly repeats.", "note": "This is one small glass. Its step scatters from glass to glass by 0.6 to 1.2 V, depending on the layer, so only the mean of many is a prediction. A state's shares are as the DFT code divides it among the atoms, and another division would give other shares.", "zero_of_the_shifts": "The blank only adds HfO₂ to HfO₂, which should shift nothing, yet its vacuum step lies 0.26 ± 0.05 V from that of the stack with no layer, for an unknown cause. So the zero of these shifts is unsure by about that much, and those from the blank were mostly more negative than the measured ones.", "threshold_shift_of_all_cells_V": {"mean": -0.388, "standard_error": 0.074, "cells": 125, "mean_from_the_stack_with_no_layer": -0.122}, "r2SCAN": {"vacuum_step_hafnia_less_silica_eV": -2.27, "slab_gap_eV": 2.27, "highest_filled_state_shares": {"O": 0.94, "Si": 0.06, "Hf": 0.0, "Sc": 0.0, "Ag": 0.0}, "lowest_empty_state_shares": {"O": 0.34, "Si": 0.01, "Hf": 0.08, "Sc": 0.48, "Ag": 0.1}, "threshold_shift_V": 0.326, "largest_force_left_eV_per_angstrom": 0.103, "dopants": {"Ag": {"effective_coordination_number": 3.11, "oxygen_bond_angstrom": 2.253, "share_of_its_oxygens_on_Si": 0.71, "share_of_its_oxygens_on_Hf": 0.14}, "Sc": {"effective_coordination_number": 4.96, "oxygen_bond_angstrom": 2.098, "share_of_its_oxygens_on_Si": 0.16, "share_of_its_oxygens_on_Hf": 0.74}}, "Si_O_Si_bridges": 46, "oxygens_on_one_Si": 5, "O_O_bonds": 0}, "structure_from_the_learned_potentials": {"cell_angstrom": [10.5, 10.5, 29.0], "elements": "O O O O O Si Si O Si Si Si Si O O O O O O Si O O O Si O Si Si O Si Si O O O O O O Si O O O O Si O O O O Si Si Si O O O Si Si Si O O O O O O O Si O O O Si O O Si Si O O Hf Hf O Hf Hf O Hf O O O O O Hf O O O O Hf O O Hf Hf Hf Hf Hf O Hf O O Hf Hf O O O O O O O O Hf O O Hf O Hf O O O O O Hf O O Hf O O O O O Hf O O O O Hf O Hf O O O Hf O O O Sc Sc O Sc Ag O Sc O O O Ag O Sc O Sc O", "tags": "111000101010110100111100010011000101110011101011010100111101110001110000212121122211121111122121111122212111222222222221211111122122211121121222111111111111111111", "positions_angstrom": [[7.542, 0.372, 10.388], [1.303, 7.882, 9.932], [10.2, 8.494, 12.837], [3.056, 2.138, 5.491], [9.836, 2.84, 7.784], [6.588, 8.017, 8.741], [9.623, 6.931, 12.806], [6.633, 6.939, 7.537], [2.822, 8.253, 9.535], [5.746, 5.693, 7.049], [5.985, 3.296, 11.521], [9.728, 3.36, 6.23], [9.684, 9.49, 10.486], [5.327, 10.407, 15.435], [7.892, 8.933, 8.586], [4.352, 9.072, 13.411], [4.562, 0.267, 6.659], [6.863, 2.815, 7.724], [6.69, 6.422, 11.598], [3.249, 0.786, 10.788], [7.124, 2.306, 12.132], [6.627, 7.254, 10.196], [1.737, 2.535, 6.325], [1.404, 1.349, 7.401], [3.181, 6.99, 6.904], [0.702, 6.38, 10.158], [0.522, 5.616, 8.733], [4.098, 9.515, 7.525], [10.108, 9.877, 11.994], [8.749, 5.304, 16.354], [2.936, 9.624, 8.677], [5.341, 8.984, 8.414], [10.031, 4.957, 6.355], [1.002, 0.176, 12.046], [1.696, 6.51, 6.503], [1.804, 1.284, 11.051], [3.769, 8.282, 10.846], [2.734, 7.157, 12.993], [3.284, 7.019, 8.539], [5.412, 4.876, 8.41], [5.767, 9.565, 14.138], [0.665, 1.633, 9.884], [6.567, 4.81, 11.448], [1.871, 3.975, 7.093], [2.855, 4.656, 13.359], [6.883, 3.196, 6.129], [1.946, 5.78, 12.624], [3.146, 3.054, 12.987], [3.531, 8.483, 6.402], [3.151, 2.28, 14.402], [0.426, 2.668, 5.369], [4.053, 7.873, 12.358], [5.512, 3.273, 8.524], [0.095, 1.511, 8.357], [9.944, 6.507, 11.155], [7.967, 6.733, 12.556], [1.845, 5.569, 11.036], [1.925, 2.646, 12.025], [6.562, 4.777, 6.0], [6.47, 10.385, 12.92], [8.97, 0.389, 12.604], [8.629, 10.085, 9.422], [9.449, 0.382, 8.259], [4.343, 6.039, 6.324], [8.344, 2.953, 5.522], [7.496, 0.728, 11.993], [5.587, 2.817, 10.044], [5.321, 6.849, 12.419], [0.892, 5.282, 7.195], [4.426, 1.811, 6.282], [4.299, 2.592, 7.705], [5.72, 2.302, 5.434], [7.334, 1.828, 23.201], [0.333, 2.855, 19.425], [2.081, 0.684, 23.62], [0.369, 8.193, 19.543], [3.833, 1.835, 23.2], [5.52, 9.425, 20.052], [5.417, 0.574, 17.302], [2.078, 5.938, 23.628], [0.331, 3.088, 21.622], [9.081, 8.378, 23.57], [7.344, 6.885, 17.949], [3.875, 6.74, 17.833], [3.858, 2.899, 19.486], [5.586, 0.684, 23.624], [9.397, 6.986, 14.596], [8.568, 1.46, 16.545], [2.116, 1.694, 19.753], [7.295, 2.762, 19.617], [7.352, 4.055, 18.056], [0.329, 5.613, 21.813], [3.829, 7.088, 23.198], [2.099, 0.279, 18.313], [9.082, 9.746, 22.091], [5.576, 5.619, 18.148], [7.18, 8.404, 19.473], [5.617, 1.729, 19.161], [8.978, 5.412, 18.386], [6.074, 5.706, 16.097], [9.079, 5.936, 23.631], [0.33, 1.831, 23.201], [5.582, 9.749, 22.095], [5.568, 4.224, 19.966], [5.581, 5.94, 23.627], [2.116, 9.522, 19.969], [7.008, 9.973, 18.054], [2.148, 4.23, 19.796], [7.334, 0.363, 21.803], [5.58, 3.126, 23.575], [9.082, 3.123, 23.583], [2.08, 9.752, 22.092], [2.078, 8.379, 23.564], [0.33, 8.339, 21.611], [7.332, 7.085, 23.2], [0.33, 0.366, 21.805], [9.081, 4.495, 22.108], [7.34, 3.086, 21.622], [5.577, 8.38, 23.57], [5.58, 6.996, 19.658], [3.832, 8.34, 21.612], [3.848, 9.677, 17.969], [2.161, 5.5, 17.941], [3.997, 4.216, 17.923], [0.492, 9.452, 17.934], [7.699, 7.133, 15.822], [1.973, 7.015, 19.443], [7.336, 8.335, 21.614], [3.83, 5.612, 21.815], [5.815, 2.442, 16.333], [3.834, 0.366, 21.808], [5.581, 4.5, 22.105], [2.083, 3.125, 23.575], [3.509, 1.659, 17.53], [8.996, 1.706, 19.331], [9.046, 4.159, 20.02], [0.329, 7.087, 23.197], [9.335, 6.942, 19.551], [3.865, 8.175, 19.422], [9.08, 0.679, 23.621], [9.019, 9.472, 19.876], [7.333, 5.612, 21.814], [2.078, 4.498, 22.104], [3.833, 3.088, 21.618], [0.792, 6.723, 16.839], [8.819, 8.672, 16.625], [7.745, 3.264, 16.123], [3.753, 3.103, 16.131], [0.224, 4.408, 18.097], [0.128, 5.145, 15.443], [4.597, 5.54, 14.602], [6.606, 8.293, 14.652], [10.42, 1.627, 15.759], [2.1, 4.463, 16.14], [0.604, 1.628, 17.697], [4.672, 3.183, 12.45], [2.519, 10.447, 14.001], [0.688, 10.315, 15.341], [8.985, 0.027, 17.988], [9.746, 3.357, 15.099], [0.104, 8.483, 15.904], [0.473, 5.832, 13.338]]}, "structure_after_r2SCAN": {"cell_angstrom": [10.5, 10.5, 29.0], "elements": "O O O O O Si Si O Si Si Si Si O O O O O O Si O O O Si O Si Si O Si Si O O O O O O Si O O O O Si O O O O Si Si Si O O O Si Si Si O O O O O O O Si O O O Si O O Si Si O O Hf Hf O Hf Hf O Hf O O O O O Hf O O O O Hf O O Hf Hf Hf Hf Hf O Hf O O Hf Hf O O O O O O O O Hf O O Hf O Hf O O O O O Hf O O Hf O O O O O Hf O O O O Hf O Hf O O O Hf O O O Sc Sc O Sc Ag O Sc O O O Ag O Sc O Sc O", "tags": "111000101010110100111100010011000101110011101011010100111101110001110000212121122211121111122121111122212111222222222221211111122122211121121222111111111111111111", "positions_angstrom": [[7.541, 0.452, 10.326], [1.233, 7.927, 9.848], [10.156, 8.541, 12.823], [3.056, 2.138, 5.491], [9.836, 2.84, 7.784], [6.588, 8.017, 8.741], [9.548, 6.98, 12.717], [6.633, 6.939, 7.537], [2.77, 8.25, 9.495], [5.746, 5.693, 7.049], [5.936, 3.31, 11.502], [9.728, 3.36, 6.23], [9.628, 9.506, 10.495], [5.19, 10.536, 15.218], [7.892, 8.933, 8.586], [4.224, 9.136, 13.29], [4.562, 0.267, 6.659], [6.863, 2.815, 7.724], [6.604, 6.437, 11.57], [3.242, 0.909, 10.909], [7.095, 2.358, 12.134], [6.578, 7.267, 10.184], [1.737, 2.535, 6.325], [1.404, 1.349, 7.401], [3.181, 6.99, 6.904], [0.648, 6.432, 10.116], [0.522, 5.616, 8.733], [4.098, 9.515, 7.525], [10.066, 9.93, 11.982], [8.507, 5.38, 16.138], [2.936, 9.624, 8.677], [5.341, 8.984, 8.414], [10.031, 4.957, 6.355], [0.957, 0.216, 12.028], [1.696, 6.51, 6.503], [1.763, 1.329, 11.045], [3.68, 8.27, 10.815], [2.66, 7.164, 12.997], [3.284, 7.019, 8.539], [5.412, 4.876, 8.41], [5.636, 9.657, 13.962], [0.636, 1.62, 9.871], [6.504, 4.828, 11.445], [1.871, 3.975, 7.093], [2.784, 4.652, 13.256], [6.883, 3.196, 6.129], [1.869, 5.802, 12.583], [3.052, 3.039, 12.833], [3.531, 8.483, 6.402], [2.985, 2.255, 14.238], [0.426, 2.668, 5.369], [3.958, 7.88, 12.318], [5.512, 3.273, 8.524], [0.095, 1.511, 8.357], [9.867, 6.582, 11.082], [7.89, 6.768, 12.498], [1.793, 5.643, 10.995], [1.762, 2.759, 11.916], [6.562, 4.777, 6.0], [6.387, 10.415, 12.75], [8.915, 0.438, 12.588], [8.611, 10.106, 9.402], [9.449, 0.382, 8.259], [4.343, 6.039, 6.324], [8.344, 2.953, 5.522], [7.462, 0.788, 11.924], [5.575, 2.804, 10.036], [5.23, 6.863, 12.378], [0.892, 5.282, 7.195], [4.426, 1.811, 6.282], [4.299, 2.592, 7.705], [5.72, 2.302, 5.434], [7.056, 1.931, 22.905], [0.058, 2.944, 19.12], [1.803, 0.788, 23.324], [0.117, 8.294, 19.25], [3.555, 1.938, 22.905], [5.244, 9.549, 19.751], [5.153, 0.682, 17.079], [1.8, 6.042, 23.332], [0.053, 3.191, 21.326], [8.803, 8.481, 23.274], [7.102, 6.994, 17.709], [3.631, 6.848, 17.557], [3.582, 2.993, 19.203], [5.308, 0.788, 23.328], [9.278, 7.035, 14.47], [8.307, 1.557, 16.247], [1.826, 1.8, 19.471], [7.035, 2.849, 19.336], [7.083, 4.159, 17.803], [0.051, 5.717, 21.518], [3.551, 7.192, 22.902], [1.822, 0.394, 18.01], [8.804, 9.849, 21.796], [5.33, 5.713, 17.905], [6.917, 8.532, 19.186], [5.35, 1.832, 18.923], [8.714, 5.505, 18.153], [5.9, 5.766, 15.871], [8.801, 6.04, 23.335], [0.052, 1.934, 22.905], [5.304, 9.852, 21.8], [5.303, 4.336, 19.688], [5.303, 6.044, 23.332], [1.846, 9.643, 19.674], [6.759, 10.087, 17.78], [1.881, 4.337, 19.515], [7.056, 0.466, 21.507], [5.302, 3.23, 23.28], [8.804, 3.226, 23.288], [1.802, 9.855, 21.796], [1.8, 8.483, 23.268], [0.052, 8.443, 21.315], [7.054, 7.188, 22.904], [0.052, 0.47, 21.51], [8.803, 4.598, 21.813], [7.062, 3.189, 21.326], [5.299, 8.484, 23.274], [5.317, 7.117, 19.384], [3.554, 8.444, 21.316], [3.576, 9.786, 17.667], [1.924, 5.612, 17.699], [3.749, 4.332, 17.669], [0.239, 9.56, 17.655], [7.526, 7.21, 15.611], [1.738, 7.129, 19.191], [7.058, 8.438, 21.318], [3.552, 5.716, 21.519], [5.564, 2.561, 16.127], [3.556, 0.47, 21.512], [5.303, 4.604, 21.81], [1.805, 3.229, 23.28], [3.257, 1.783, 17.304], [8.73, 1.809, 19.026], [8.77, 4.245, 19.748], [0.051, 7.19, 22.902], [9.104, 7.037, 19.294], [3.598, 8.284, 19.123], [8.802, 0.783, 23.326], [8.759, 9.577, 19.583], [7.055, 5.716, 21.518], [1.8, 4.602, 21.809], [3.555, 3.191, 21.323], [0.577, 6.838, 16.637], [8.614, 8.761, 16.391], [7.48, 3.38, 15.858], [3.52, 3.217, 15.895], [-0.047, 4.515, 17.822], [-0.091, 5.202, 15.287], [4.484, 5.488, 14.404], [6.448, 8.376, 14.472], [10.143, 1.726, 15.441], [1.838, 4.533, 15.924], [0.33, 1.745, 17.395], [4.615, 3.214, 12.413], [2.422, 10.431, 13.998], [0.484, 10.424, 15.136], [8.742, 0.11, 17.663], [9.471, 3.467, 14.837], [-0.086, 8.57, 15.641], [0.381, 5.87, 13.251]]}, "run_times": ["melt and quench of 2 cells with the learned potential PET-MAD, 64 runs (162 atoms): 1,986 to 4,595 s each on 4 vCPUs (AMD EPYC, Intel Xeon).", "r²SCAN relaxation, 125 runs (162 atoms): 136 to 668 s each on 16 vCPUs (AMD EPYC, Intel Xeon).", "HSE06 single point, 4 runs (162 atoms): 524 to 683 s each on 16 vCPUs (AMD EPYC)."]}